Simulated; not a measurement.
{"formula": "LaAlO3", "space_group": "Cmcm", "property": "point defect", "of": {"defect": "interstitial Al"}, "method": {"name": "r²SCAN supercell at one k-point, searched from several starting structures in PBEsol, corrected for its size, and set against HSE06's band edges", "program": "VASP 6.6.1, with our DFT code for the band edges and the permittivity, and pydefect 0.10.1 for the correction"}, "notes": ["Charges from +3 to +1 were calculated, in a supercell of 90 atoms whose images lie 10.2 Å apart. There, at one mean-value k-point, away from Γ, VASP relaxed eight defect structures with PBEsol, and then, with r²SCAN, the best at each charge that the defect held. A relaxation stops, often at its first step in the second functional, once it is predicted to gain under 4 meV more in the first or 8 meV in the second, and that gain is counted. One that runs out of steps may have up to 50 meV left. The size correction (after Kumagai and Oba) uses a static permittivity of 10.8 to 15.0 by axis.", "The remaining notes are on the crystal's structure and ground state.", "The gap in r²SCAN is typically 20 to 30% too narrow, by our tests."], "caution": "Some of these results are doubtful; see the notes after them.", "values": {"host_band_gap_eV": 6.08, "stable_charges": [3, 1], "further_charges_may_be_stable": true, "transition_levels": [{"charges": "+3/+1", "above_valence_band_eV": 4.37, "below_conduction_band_eV": 1.71}], "formation_energy_with_fermi_level_at_valence_band_top_eV": {"+3": -10.19, "+2": -5.67, "+1": -1.44}, "formation_energy_with_fermi_level_in_mid_gap_eV": -1.06, "growth_for_these_energies": {"favours_the_defect": "most", "chemical_potentials_from_elements_at_0_K_eV": {"Al": -0.16}, "in_equilibrium_with": ["solid Al₂O₃ from the Materials Project", "solid LaAl₃ from the Materials Project"]}, "opposite_growth": {"chemical_potentials_from_elements_at_0_K_eV": {"Al": -6.82}, "in_equilibrium_with": ["O₂ gas at 1000 K and 1 bar", "solid La₄Al₂O₉ from the Materials Project"], "adds_to_formation_energy_eV": 6.66}, "capture_of_a_carrier": {"charge_before": 1, "captures": "hole", "zero_phonon_line_eV": 4.22, "relaxation_energy_eV": 1.33, "mean_phonon_energy_meV": 64, "huang_rhys_factor": 20.7, "classical_barrier_to_nonradiative_capture_eV": 1.57, "emission_peak_if_radiative_eV": 2.89, "emission_width_at_300_K_eV": 0.75}}, "structure": {"cell": {"a": 12.304, "b": 7.095, "c": 10.177}, "sites": [["La", "4a", 0, 0, 0], ["La", "8e", 0.3292, 0, 0], ["Al", "4c", 0, 0.406, 0.25], ["Al", "8g", 0.1289, 0.7944, 0.25], ["O", "4c", 0, 0.9042, 0.25], ["O", "8f", 0, 0.3118, 0.0911], ["O", "8g", 0.1191, 0.5458, 0.25], ["O", "16h", 0.1773, 0.1565, 0.5936]], "relaxed_in": "r²SCAN", "starting_structure": "a calculated one from the Alexandria database"}, "ground_state": {"method": "r²SCAN", "program": "our DFT code", "energy_above_hull_meV_per_atom": 50, "magnetic_order": "none"}, "notes_on_the_results": {"notes": ["Aligned by the mean electrostatic potential, HSE06's valence-band top lies 0.75 eV below r²SCAN's, and its conduction-band bottom 0.31 eV above r²SCAN's, whose gap is 5.02 eV with the supercell's settings. Unless it is said below, a deep level stays put while those edges move, so its depth changes by that edge's shift.", "The level (+3/+1) takes more than one electron at once (negative U), and there the charge +2 lies 0.15 eV higher. It isn't known whether the defect can turn negative.", "At a charge of +3, it has 4 O at 1.74 to 1.77 Å. At a charge of +1, it has 3 O at 1.90 Å.", "From its element at 0 K, whatever else that would form, it costs 0.16 eV less.", "At a charge of +1 the defect can capture a hole from the valence-band top, which frees 4.22 eV. The atoms then move, by 2.6 amu^½ Å in mass-weighted distance, and give 1.33 eV to phonons, so the emission peaks at 2.89 eV. Of that relaxation, 0.41 eV is the correction for the cell's size, mostly for the ions' polarisation beyond it. The motion and its forces are only those within the cell. By the forces that set off that motion, the phonons' mean energy is 64 meV, and so the Huang–Rhys factor is 21. That makes the band 0.69 eV wide at half its height in the cold, and 0.75 eV at 300 K. The two states' parabolas cross 1.6 eV up, which is the classical barrier to capture without light. Any error in HSE06's gap passes into these energies. This capture is at the level (+2/+1), 4.22 eV above the valence-band top and 1.86 eV below the conduction-band bottom. That isn't among the levels above, since the state at a charge of +2 misses being stable by 0.15 eV where it comes nearest. In that state, with one unpaired electron and 38% of the atoms' spin on one Al, it has 3 O at 1.81 Å. Stiff modes rule the phonons' mean energy, so the Huang–Rhys factor is a lower bound. The hole is taken from its band's edge, though by this method it first traps itself in this crystal, by 0.72 eV, which would lower the zero-phonon line by as much. In our tests in GaN, this method's emission peaks were 0.15 to 0.9 eV too low.", "Much of the conduction-band bottom lies on La, whose 4f levels r²SCAN misplaces, so the defect's levels are less sure than usual.", "These further numbers aren't settled. With a calculated band mass of 0.51 free-electron masses, a hydrogen-like model would bind the electron at a charge of 0 by roughly 0.038 eV.", "No charge more negative than +1 was calculated. The defect may rearrange again to take more carriers, so which of those are stable isn't known.", "These numbers aren't settled, and are only for information. With the Fermi level at the valence-band top, the formation energy came out at 4.60 eV or less at a charge of 0. A bound isn't a run's energy, but that of the next charge with a weakly bound carrier added.", "O₂ is taken as no richer than at 1000 K and 1 bar, and all else is at 0 K. With the Fermi level less than 3.40 eV above the valence-band top its energy is below zero, so it would form until it had pushed the Fermi level back.", "The size correction reaches 1.5 eV, so the energy at a charge of +3 is less sure. Each charge's spin was chosen at a k-point that splits degenerate levels, and in PBEsol unless another came close there, so a higher one may be the true one. Only its likeliest places were calculated, so a lower one may have been missed. Only the nearest neighbours are listed, so longer bonds may be left out. HSE06 often makes so wide a gap too narrow, by a few tenths of an eV or, in the widest, by over 2 eV, so levels may lie further from one edge or both than is given, and one just inside the true gap may be missed. The edges' error also passes into the formation energies of charged states, and of those with a shallow or localised carrier.", "The remaining notes are on the crystal's structure and ground state.", "The crystal lies 50 meV per atom above another structure of this formula, a measured one (COD 1521190) in space group R-3c."], "on_the_method": {"known_error": "This sort of defect wasn't checked systematically, but donors' levels deeper than 0.1 eV were 0.4 eV from measured ones on average, and anion vacancies' 0.6 eV; formation energies were 0.5 eV off for Schottky and Frenkel pairs, nearly all in halides, and a like calculation of neutral oxygen vacancies was 0.8 eV off."}}, "run_times": {"this_property": ["Our DFT code, r²SCAN single point (30 atoms, 24 k-points): 14 s on 4 vCPUs (AMD EPYC).", "Our DFT code, HSE06 single point with band energies (30 atoms, 18 k-points, bands at 1 k-point): 3.4 min on 16 vCPUs (AMD EPYC).", "Our DFT code, r²SCAN single point with band energies (30 atoms, 48 k-points, bands at 4 k-points): 19 s on 4 vCPUs (AMD EPYC).", "Our DFT code, r²SCAN DFPT Γ-point phonons, permittivity and Born charges with their ground state (30 atoms, 24 k-points, further k-points of its own for the field's response): 66 s on 16 vCPUs (AMD EPYC).", "pydefect, finite-size charge corrections, 13 runs: 2 to 3 s each on 4 vCPUs (AMD EPYC), summing to 34 s.", "Its runs, timed or not, include those on the perfect crystal, and any on an element, but not those behind its hull of competing phases."]}}